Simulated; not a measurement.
{"formula": "Mg3Te2Se", "space_group": "Cc", "property": "Bader charges", "method": {"name": "r²SCAN+rVV10, with Bader's analysis of the density", "program": "our DFT code", "known_error": "In our tests on over 100 crystals, our DFT code's and VASP's mean charges of an element differed by 0.01 e in the median, and by about 0.3 e at most, in perchlorates, where our DFT code's match a calculation with all the electrons."}, "notes": ["A Bader charge is not an oxidation state: in a salt it's usually smaller, and in an alloy it also counts how the atoms share the space.", "Our own script averages the atoms' charges, and gives any maximum of the density on a bond between two like atoms of a non-metal or metalloid to those atoms.", "The values leave out spin–orbit coupling.", "The remaining notes are on the crystal's structure and ground state.", "The gap in r²SCAN+rVV10 is typically 20 to 30% too narrow, by our tests.", "With spin–orbit coupling a gap in r²SCAN+rVV10 is usually too narrow, so it needn't be nearer the real one than the gap without."], "values": {"mean_charges_e": {"Mg": 1.62, "Te": -1.6, "Se": -1.66}, "mean_basin_volumes_Å3": {"Mg": 7.3, "Te": 57.3, "Se": 47.8}}, "structure": {"cell": {"a": 7.672, "b": 13.303, "c": 7.659, "beta": 109.33}, "sites": [["Mg", "4a", 0, 0.0734, 0], ["Mg", "4a", 0.0055, 0.239, 0.5227], ["Mg", "4a", 0.0303, 0.416, 0.0232], ["Te", "4a", 0.3852, 0.0843, 0.1395], ["Te", "4a", 0.3876, 0.2541, 0.6393], ["Se", "4a", 0.3869, 0.4202, 0.1407]], "relaxed_in": "r²SCAN+rVV10", "starting_structure": "a calculated one from the Alexandria database"}, "ground_state": {"method": "r²SCAN+rVV10", "program": "our DFT code", "energy_above_hull_meV_per_atom": 18, "magnetic_order": "none"}, "run_times": {"this_property": ["Our DFT code, r²SCAN+rVV10 single point with Bader charges (12 atoms, 5×5×5 k-mesh): 16 s on 16 vCPUs (AMD EPYC)."]}}